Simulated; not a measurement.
{"title": "H₂O breaking the Si–Si dimer bond of (*Si)₂(*SiBr)SiBr, on Si(100)-(2×1), with one Br on each dimer atom", "sort": "cleavage of a dimer bond", "process": "chemical etching, by neutral molecules or atoms in a vacuum, with no ions, light or solvent", "equation": "(*Si)₂(*SiBr)SiBr + H₂O(g) → (*Si)₂SiBr(OH) + *SiHBr", "notation": "A star marks an atom that is bound to the rest of the solid, a dot a dangling bond, and (g) one molecule or atom in the gas.", "surface": "Si(100)-(2×1), with one Br on each dimer atom.", "molecules": ["H₂O, water"], "series": [{"series": "A molecule breaks one of a surface atom's bonds (the proton's relay: none; the surface: Si(100)-(2×1), with one Br on each dimer atom; the site: 1; the bond: to *SiBr (a dimer bond); the atom's end groups: Br; the atom's bonds to the solid: 3)", "what_changes": "the etchant", "here": "H₂O"}, {"series": "A molecule breaks one of a surface atom's bonds (the etchant: H₂O; the proton's relay: none; the atom's end groups: Br; the atom's bonds to the solid: 3; the kind of bond: one to the solid)", "what_changes": "the surface and its site", "here": "Si(100)-(2×1), with one Br on each dimer atom; site 1; (*Si)₂(*SiBr)SiBr; bond to *SiBr (a dimer bond)"}, {"series": "A molecule breaks one of a surface atom's bonds (the etchant: H₂O; the proton's relay: none; the surface: Si(100)-(2×1), with one Br on each dimer atom; the site: 1; the atom's end groups at first: Br; the kind of bond: one to the solid; the earlier steps' gas: Br₂)", "what_changes": "the number of earlier steps on that atom", "here": "0, (*Si)₂(*SiBr)SiBr, bond to *SiBr (a dimer bond)"}, {"series": "A molecule breaks one of a surface atom's bonds (the etchant: H₂O; the proton's relay: none; the surface: Si(100)-(2×1), with one X on each dimer atom; the site: 1; the bond: to *SiX (a dimer bond); the atom's end groups: X; the atom's bonds to the solid: 3)", "what_changes": "the halogen X", "here": "Br"}], "method": {"slab": "The slab was cut from the bulk crystal, with 7 atomic layers and an H-capped back. The lowest 2 layers and their H are held. For this record DFT relaxed all but the 32 held atoms of the slab's 80 (Si₅₆H₁₆Br₈), in a periodic cell of 10.87 by 10.87 Å at 90° (1.18 nm²) that is 27.5 Å high. The cell's sides and the held atoms' places were set beforehand, with our DFT code, another plane-wave PAW code.", "dft": "Plane-wave PAW DFT in VASP 6.6.1, with a cutoff of 500 eV, a 2×2 mesh of k-points shifted from Γ by 0.5 and 0.5 of a step, Gaussian smearing of 0.01 eV and a dipole correction. Each gas is one molecule in a box, at the same cutoff. The PAW datasets are VASP's Br_GW, H_GW, O_GW_new and Si, whose projectors are applied in real space on slabs. Structures were converged on r²SCAN+rVV10's own forces, to 0.03 eV/Å unless a doubt says otherwise, by our optimiser, in which a learned potential only chooses the next point. A few later relaxations took BFGS steps instead. Each energy is then a single point from a fresh start, with its total moment held at a whole number. Where a closed shell on a slab had orbitals that polarise easily, or a narrow gap, a start with opposed moments was tried too, and a triplet if that won, if the gap was narrow or, in r²SCAN+rVV10, if one atom had filled and empty levels close together. A molecule with a small gap was tried at other total moments. Other methods began from r²SCAN+rVV10's moments, and on a slab kept an open shell's total. The lowest state is given, and that search can miss a lower one. The values in HSE06-D3(BJ), rev-vdW-DF2 and RPBE are such single points on r²SCAN+rVV10's structures, and not those methods' own minima or saddles. RPBE has no dispersion term, so can put a state that dispersion binds, as it does a large adsorbed molecule, far too high. Short launches in RPBE start each run, seed its spins, and print the charges of r²SCAN+rVV10's orbitals, which they then hold still. Their energies and forces, of which VASP can warn, aren't used. HSE06's exact exchange is on VASP's coarser grid (PRECFOCK = Fast), which by an estimate puts about 1% of such cases off by 0.02 to 0.05 eV, or over 10% of a small value.", "search": "Paths were searched with the potential PET-MAD (PET-MAD-S 1.6, learned from r²SCAN without spin), with D3(BJ) added. From 1 choice of reacting atoms it relaxed 107 poses with the bonds half made, tried to climb from 13 of them to saddles, and drove the bonds from 10 other starts, and found 21 paths, repeats included. 2 of the lowest paths were then tried in DFT. The record gives one that runs downhill from the gas if there is one, and otherwise the lowest, preferring those without side reactions. Each saddle has a negative curvature in DFT, and was followed down on both sides. A lower path, or another reaction altogether, may exist. Any barrier between the gas and the path's start wasn't searched for in DFT. Beside those counts, a second search from 31 new starts, with another learned potential, offered DFT one further path. The path that is given came from it. The lowest product was also sought by a second search, from new starts. DFT also relaxed an adsorbed form that an earlier search had met on this surface, for this step or another. That gave the adsorbed complex.", "clusters": "A value “on a cluster” is the slab's in HSE06-D3(BJ), plus the named method's less HSE06-D3(BJ)'s on H14Br2OSi9, which is cut from each structure around the reacting atoms, with H on its 12 cut bonds. A gas is its own cluster. Those runs are PySCF's, all-electron and scalar-relativistic (X2C), with density fitting and no counterpoise correction. The functionals are in x2c-TZVPPall with added diffuse functions, and the VV10 and rVV10 terms are evaluated on densities that were converged without them. Whatever the cluster leaves out, such as most of a molecule's binding by dispersion, stays the hybrid's. As a test of the cut, the change from r²SCAN+rVV10 to HSE06-D3(BJ) in the barrier differs by 0.09 eV between cluster and slab, or 5% of that value. In six steps of deposition, ωB97M-V's values on a cluster lay a mean 0.07 eV (6%) from its values on the whole slab in our DFT code, mostly binding more, and 0.19 eV (25%) for one adsorption.", "zero_point_terms": "They are harmonic, from the vibrations of 11 atoms at and around the reacting bonds, with all the others held. DFT's are from central differences of 0.03 Å, which soften the turning of an X–H, so that a free H₂'s or HF's reads up to about 200i cm⁻¹. "}, "known_errors": ["Where 17 saddles from the same search were set against experiments, mostly for small molecules on silicon and metals, r²SCAN+rVV10's energy from the gas was off by 0.38 eV on average (70% of their mean size), and too low in 16. Against seven measured activation energies of eliminations from silanes, halodisilanes and germanes in the gas, r²SCAN+rVV10 with zero-point terms was off by 0.18 eV on average (8%), and missed our mark on the changes between like reactions (0.28 eV off, or about 100% of their mean size). On those molecules ωB97M-V (7%) and CCSD(T) (5%) met our marks. The highest step of one atom's removal didn't predict the measured activation energies of eight whole etches of Si and SiO₂, and missed our mark. Three of those, all by halogens or their atoms, had a stage for which no path to a stable product was found, and the other five were off by 0.8 eV on average (about 80%). These checks, and any counts of repeated searches, are from calculations in our DFT code, another code. The quickest 26 of 28 steps that were searched afresh in both codes had the same sort of outcome, though in one a search found only a part of the path. Their r²SCAN+rVV10 barriers and other energies differed by a mean 0.018 eV (under 2%), and by at most 0.05 eV but for two reaction energies (0.13 and 0.28 eV), whose searches probably found different products. The other 2 weren't compared.", "In a random 44 steps with a whole barrier, a harder search from another seed moved that by a mean 0.04 eV (3%), and lowered no highest saddle by over 0.05 eV, but in two it found only a barrier 0.3 or 0.5 eV (5 or 48%) higher. Of eight with a partial or stray path, it lowered one by 1.05 eV (75% of those barriers' mean). Of 11 with no barrier, it gave a saddle in one. ", "Energies are electronic ones, extrapolated to no smearing, with no zero-point, thermal or entropy terms and no spin–orbit coupling. They hold for this slab and coverage, and the slab's size wasn't varied for this case."], "reacting_bonds": {"mechanism_searched": "The reacting Si atom gains OH, and the Si atom from which it parts gains H.", "site_and_mechanism": "directly", "bonds_to_form": ["Si49–O81", "Si52–H82"], "bonds_to_break": ["O81–H82", "Si49–Si52"]}, "outcome": "One saddle was found on the path.", "values": [{"quantity": "barrier", "definition": "The energy of the saddle less that of the adsorbed complex. The path itself starts 0.34 eV above the latter, and no barrier between those two was calculated.", "eV": {"r²SCAN+rVV10": 1.85, "HSE06-D3(BJ)": 1.87, "rev-vdW-DF2": 1.76, "RPBE": 1.94, "ωB97M-V on a cluster": 1.92}, "agreement": "The slab's 3 methods with dispersion span 0.11 eV, or 6% of r²SCAN+rVV10's value.", "zero_point_term_to_add_eV": {"r²SCAN+rVV10": -0.11}}, {"quantity": "saddle's energy from the gas", "definition": "The energy of the saddle less that of the reactants apart. It's negative where the saddle lies below the gas's level.", "eV": {"r²SCAN+rVV10": 1.54, "HSE06-D3(BJ)": 1.63, "rev-vdW-DF2": 1.49, "RPBE": 2.35, "ωB97M-V on a cluster": 1.66}, "agreement": "The slab's 3 methods with dispersion agree on the sign, and span 0.14 eV, or 9% of r²SCAN+rVV10's value. RPBE, without dispersion, has the same sign as r²SCAN+rVV10.", "zero_point_term_to_add_eV": {"r²SCAN+rVV10": -0.06}}, {"quantity": "reverse barrier", "definition": "The energy of the saddle less that of the path's end.", "eV": {"r²SCAN+rVV10": 1.41, "HSE06-D3(BJ)": 1.4, "rev-vdW-DF2": 1.29, "RPBE": 1.29, "ωB97M-V on a cluster": 1.6}, "agreement": "The slab's 3 methods with dispersion span 0.12 eV, or 9% of r²SCAN+rVV10's value.", "zero_point_term_to_add_eV": {"r²SCAN+rVV10": -0.07}}, {"quantity": "largest rise", "definition": "Each method's own largest rise from one state to a later one, between the reactants and the products, among the states that it calculated. In r²SCAN+rVV10 it's from the adsorbed complex to the saddle.", "eV": {"r²SCAN+rVV10": 1.85, "HSE06-D3(BJ)": 1.87, "rev-vdW-DF2": 1.76, "RPBE": 2.35, "ωB97M-V on a cluster": 1.92}, "agreement": "The slab's 3 methods with dispersion span 0.11 eV, or 6% of r²SCAN+rVV10's value.", "zero_point_term_to_add_eV": {"r²SCAN+rVV10": -0.11}}, {"quantity": "adsorption energy", "definition": "The energy of the adsorbed complex less that of the reactants apart. It's negative where the gas binds, before it reacts. Only places near the reacting sites were searched.", "eV": {"r²SCAN+rVV10": -0.31, "HSE06-D3(BJ)": -0.24, "rev-vdW-DF2": -0.27, "RPBE": 0.41, "ωB97M-V on a cluster": -0.26}, "agreement": "The slab's 3 methods with dispersion agree on the sign, and span 0.07 eV, or 23% of r²SCAN+rVV10's value. RPBE, without dispersion, has the opposite sign to r²SCAN+rVV10.", "zero_point_term_to_add_eV": {"r²SCAN+rVV10": 0.05}}, {"quantity": "reaction energy", "definition": "The energy of the path's end less that of the reactants apart. It's negative where the step releases energy. The product is the minimum in which this path ends, and may not be the lowest.", "eV": {"r²SCAN+rVV10": 0.13, "HSE06-D3(BJ)": 0.22, "rev-vdW-DF2": 0.2, "RPBE": 1.06, "ωB97M-V on a cluster": 0.06}, "agreement": "The slab's 3 methods with dispersion agree on the sign, and span 0.09 eV, or 69% of r²SCAN+rVV10's value. RPBE, without dispersion, has the same sign as r²SCAN+rVV10.", "zero_point_term_to_add_eV": {"r²SCAN+rVV10": 0.02}}, {"quantity": "reaction energy to the lowest product found", "definition": "The same equation's energy, to the lowest product found, which was built from another form of it by exchanging the places of unlike groups on one or two atoms, and relaxed by DFT. No path to that product was calculated. This case's series take this value. Its route or site: directly. In it Si49 is bonded to O81, Br73, Si48 and Si41; Si52 is bonded to H82, Br76, Si43 and Si44; O81 is bonded to H83 and Si49; H82 is bonded to Si52.", "eV": {"r²SCAN+rVV10": -0.55, "HSE06-D3(BJ)": -0.42, "rev-vdW-DF2": -0.45, "RPBE": 0.3}, "agreement": "The slab's 3 methods with dispersion agree on the sign, and span 0.13 eV, or 24% of r²SCAN+rVV10's value. RPBE, without dispersion, has the opposite sign to r²SCAN+rVV10."}], "rate_constants": {"about": "log₁₀ of rates in s⁻¹ over one saddle at one site, by harmonic transition-state theory. Each takes its method's energies, and r²SCAN+rVV10's quantum vibrations of the atoms that the zero-point terms cover, with those under 50 cm⁻¹ raised to that. The spread is that of the methods with dispersion. It isn't the whole error, since tunnelling, other paths, anharmonic motion and the other atoms' entropy are left out. None is given where a barrier is too low for the theory, or from a molecule that the method binds by under 3kT. They haven't been checked against measurements, and aren't rates of growth or etching.", "tables": [{"of": "From the gas over the saddle. It's for a free site and an ideal gas at 1 Torr, and holds while adsorbed molecules mostly desorb again. None is given where they would mostly fill the site.", "rates": [{"celsius": 25, "log10_per_second": {"r²SCAN+rVV10": -22.8, "HSE06-D3(BJ)": -24.2, "rev-vdW-DF2": -21.9, "RPBE": -36.4, "ωB97M-V on a cluster": -24.7}, "spread_in_decades": 2.8}, {"celsius": 250, "log10_per_second": {"r²SCAN+rVV10": -12.1, "HSE06-D3(BJ)": -12.9, "rev-vdW-DF2": -11.6, "RPBE": -19.9, "ωB97M-V on a cluster": -13.2}, "spread_in_decades": 1.6}, {"celsius": 600, "log10_per_second": {"r²SCAN+rVV10": -6.3, "HSE06-D3(BJ)": -6.8, "rev-vdW-DF2": -6.0, "RPBE": -11.0, "ωB97M-V on a cluster": -7.0}, "spread_in_decades": 1.0}]}, {"of": "From the adsorbed complex over the saddle. The molecule can desorb instead, so this doesn't rank gases by how readily they react.", "rates": [{"celsius": 25, "log10_per_second": {"r²SCAN+rVV10": -17.4, "HSE06-D3(BJ)": -17.8, "rev-vdW-DF2": -15.9, "RPBE": null, "ωB97M-V on a cluster": -18.6}, "spread_in_decades": 2.7}, {"celsius": 250, "log10_per_second": {"r²SCAN+rVV10": -5.0, "HSE06-D3(BJ)": -5.2, "rev-vdW-DF2": -4.1, "RPBE": null, "ωB97M-V on a cluster": -5.7}, "spread_in_decades": 1.6}, {"celsius": 600, "log10_per_second": {"r²SCAN+rVV10": 1.6, "HSE06-D3(BJ)": null, "rev-vdW-DF2": null, "RPBE": null, "ωB97M-V on a cluster": null}}]}, {"of": "Backwards from the path's end over the saddle.", "rates": [{"celsius": 25, "log10_per_second": {"r²SCAN+rVV10": -10.0, "HSE06-D3(BJ)": -9.9, "rev-vdW-DF2": -8.0, "RPBE": -7.9, "ωB97M-V on a cluster": -13.2}, "spread_in_decades": 5.2}, {"celsius": 250, "log10_per_second": {"r²SCAN+rVV10": -0.2, "HSE06-D3(BJ)": -0.1, "rev-vdW-DF2": 1.0, "RPBE": 1.1, "ωB97M-V on a cluster": -2.0}, "spread_in_decades": 3.0}, {"celsius": 600, "log10_per_second": {"r²SCAN+rVV10": 5.1, "HSE06-D3(BJ)": 5.1, "rev-vdW-DF2": 5.8, "RPBE": 5.8, "ωB97M-V on a cluster": 4.0}, "spread_in_decades": 1.8}]}]}, "states": {"about": "All of these are r²SCAN+rVV10's, unless a key names another method. An atom's number is its place in the cell, and a bonded neighbour is any atom within about 1.3 times the sum of the covalent radii, which at a saddle can be a mere contact. Energies count from the surface before the step, with any arriving gas far away. An imaginary wavenumber is from DFT's curvature along a direction that the optimiser's model gave, so its size is roughly a lower limit. Stiff vibrations are the harmonic ones above 1300 cm⁻¹, of the atoms around the reacting bonds alone. A slab's gap and edges are those of the whole thin slab at its k-points, surface states and underside included, so they aren't the material's own. Those points omit Γ, so they can overstate even the slab's gap, and serve only to compare states. Where a molecule has no bound empty level, its LUMO is a state of its box. The dipole is the whole cell's, and is positive where its positive end is on top. Bader's charges are left out where their basins were doubtful, and on a slab with covalent bonds between like atoms, where their signs can mislead. Hirshfeld's are on another scale, and are usually several times smaller. ", "in_order": [{"state": "the surface before the step", "is": "a minimum", "lengths_Å": {"Si49–Si52": 2.42}, "bonded_neighbours_Å": {"Si49": "Br73 2.22, Si41 2.35, Si48 2.35, Si52 2.42", "Si52": "Br76 2.22, Si43 2.35, Si44 2.35, Si49 2.42"}, "hirshfeld_charges_e": {"Si49": 0.08, "Si52": 0.08}, "gap_eV": {"r²SCAN+rVV10": 1.48, "HSE06-D3(BJ)": 1.93}, "band_edges_from_the_vacuum_eV": {"r²SCAN+rVV10": {"highest_filled": -5.95, "lowest_empty": -4.47}, "HSE06-D3(BJ)": {"highest_filled": -6.26, "lowest_empty": -4.33}}, "dipole_e_Å": -0.5}, {"state": "the arriving gas", "is": "a molecule of H₂O", "lengths_Å": {"O81–H82": 0.96}, "stiff_vibrations_per_cm": [1629, 3778, 3882], "bonded_neighbours_Å": {"O81": "H82 0.96, H83 0.96", "H82": "O81 0.96"}, "hirshfeld_charges_e": {"O81": -0.31, "H82": 0.15}, "homo_lumo_gap_eV": {"r²SCAN+rVV10": 7.19, "HSE06-D3(BJ)": 7.95}}, {"state": "the adsorbed complex", "is": "a minimum off the path, the lowest that was found with the gas whole, which may lie at another site", "energy_eV": -0.31, "lengths_Å": {"O81–H82": 0.97, "O81–Si48": 2.73, "O81–Si45": 2.73}, "stiff_vibrations_per_cm": [1631, 3613, 3674], "bonded_neighbours_Å": {"Si45": "Si53 2.35, Si54 2.36, Si38 2.37, Si33 2.38", "Si48": "Si49 2.35, Si56 2.35, Si36 2.37, Si33 2.38", "O81": "H82 0.97, H83 0.97", "H82": "O81 0.97"}, "hirshfeld_charges_e": {"Si45": 0.01, "Si48": 0.01, "O81": -0.24, "H82": 0.1}, "gap_eV": {"r²SCAN+rVV10": 1.51, "HSE06-D3(BJ)": 1.96}, "dipole_e_Å": -0.38}, {"state": "the path's start", "is": "a minimum", "energy_eV": 0.03, "lengths_Å": {"Si49–O81": 3.14, "Si52–H82": 3.46, "O81–H82": 0.97, "Si49–Si52": 2.43}}, {"state": "the saddle", "is": "a saddle", "energy_eV": 1.54, "lengths_Å": {"Si49–O81": 1.76, "Si52–H82": 1.78, "O81–H82": 1.17, "Si49–Si52": 3.17}, "angles_deg": {"H82–O81–Si49": 86, "Si52–Si49–O81": 66, "O81–H82–Si52": 166, "Si49–Si52–H82": 37}, "imaginary_wavenumber_per_cm": 1020, "stiff_vibrations_per_cm": [1531, 3447], "bonded_neighbours_Å": {"Si49": "O81 1.76, Br73 2.24, Si48 2.33, Si41 2.34", "Si52": "H82 1.78, Br76 2.27, Si43 2.33, Si44 2.33", "O81": "H83 0.98, H82 1.17, Si49 1.76", "H82": "O81 1.17, Si52 1.78"}, "hirshfeld_charges_e": {"Si49": 0.19, "Si52": 0.03, "O81": -0.18, "H82": 0.03}, "gap_eV": {"r²SCAN+rVV10": 1.43, "HSE06-D3(BJ)": 1.88}, "dipole_e_Å": -0.4}, {"state": "the path's end", "is": "a minimum", "energy_eV": 0.13, "lengths_Å": {"Si49–O81": 1.64, "Si52–H82": 1.51, "O81–H82": 2.18, "Si49–Si52": 3.35}, "stiff_vibrations_per_cm": [2014, 3798], "bonded_neighbours_Å": {"Si49": "O81 1.64, Br73 2.25, Si41 2.36, Si48 2.37", "Si52": "H82 1.51, Br76 2.20, Si43 2.33, Si44 2.33", "O81": "H83 0.96, Si49 1.64", "H82": "Si52 1.51"}, "hirshfeld_charges_e": {"Si49": 0.2, "Si52": 0.15, "O81": -0.29, "H82": -0.09}, "gap_eV": {"r²SCAN+rVV10": 1.51, "HSE06-D3(BJ)": 1.96}, "dipole_e_Å": -0.38}]}, "structures": {"about": "Positions in Å of the reacting groups and the atoms that hold them, with the vacuum along +z. The minima and saddles are r²SCAN+rVV10's. The slab is periodic in its plane, so two bonded atoms may be printed a cell apart.", "the path's start": "Si41 4.15 6.72 13.70; Si43 4.01 1.44 13.76; Si44 6.72 4.15 13.70; Si48 1.44 4.01 13.75; Si49 3.23 4.96 14.96; Si52 4.95 3.24 14.96; Br73 2.57 5.88 16.87; Br76 5.87 2.59 16.88; O81 2.89 2.89 17.29; H82 3.11 2.00 17.61; H83 1.98 3.04 17.59", "the saddle": "Si41 4.18 6.71 13.72; Si43 4.05 1.38 13.71; Si44 6.76 4.11 13.72; Si48 1.41 4.00 13.66; Si49 2.81 5.30 15.00; Si52 5.06 3.07 14.94; Br73 1.55 6.84 16.02; Br76 5.64 2.51 17.06; O81 3.15 4.58 16.57; H82 3.85 3.85 16.00; H83 2.37 4.17 17.00", "the path's end": "Si41 4.14 6.73 13.74; Si43 4.02 1.32 13.69; Si44 6.82 4.13 13.69; Si48 1.43 4.01 13.75; Si49 2.84 5.33 15.12; Si52 5.19 2.95 14.87; Br73 1.34 6.74 16.04; Br76 5.44 2.66 17.04; O81 3.44 4.81 16.56; H82 4.13 4.01 14.65; H83 3.04 5.21 17.34"}, "run_times": ["search for the step's paths with the learned potential PET-MAD and D3(BJ) (83 atoms): 619 s on 16 vCPUs (Intel Xeon).", "starts for a second search with the learned potential PET-MAD and D3(BJ) (83 atoms): 224 s on 8 vCPUs (AMD EPYC).", "searches for saddles and their ends with a learned potential, and not DFT (83 atoms): 23 s on one shared H100.", "single points on a second search's paths with the learned potential PET-MAD and D3(BJ) (83 atoms): 38 s on 4 vCPUs (Intel Xeon).", "search for the lowest product with the learned potential PET-MAD and D3(BJ) (83 atoms): 282 s on 16 vCPUs (AMD EPYC).", "first guesses at the step's saddles with the learned potential PET-MAD and D3(BJ) (83 atoms): 258 s on 16 vCPUs (AMD EPYC).", "relaxations with a learned potential, and not DFT (83 atoms): 57 s on one shared H100.", "checks of the proposed structures with the learned potential PET-MAD and D3(BJ) (83 atoms): 18 s on 8 vCPUs (AMD EPYC).", "single points of a molecule or a capped cluster in HSE06-D3(BJ), ωB97M-V, r²SCAN+rVV10, in a triple-zeta basis, in PySCF, 4 runs (23 to 26 atoms): 252 to 286 s each on 16 vCPUs (AMD EPYC).", "single points of a molecule or a capped cluster in HSE06-D3(BJ), ωB97M-V, r²SCAN+rVV10, in a triple-zeta basis, in PySCF (3 atoms): 12 s on 8 vCPUs (AMD EPYC)."]}